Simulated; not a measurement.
{"formula": "Fe5Co", "space_group": "Cmmm", "property": "surface energy and work function", "of": {"face": "(1 1 0)", "termination": "half a plane of Fe, with Fe at 0.64 Å, Fe at 1.28 Å and Co at 1.91 Å beneath it as cut"}, "method": {"name": "r²SCAN on a slab", "program": "dft", "known_error": "In our r²SCAN tests on four faces of Fe and Ni, work functions were 0.25 to 1.0 eV too low, and Fe's mean surface energy matched measurement; other magnets' are untested."}, "notes": ["The slab was started in the crystal's magnetic order, and no other was tried at the face.", "The surface stress is rough: in our test on one face of a metal, it went from 0.8 to 1.9 N/m with the mesh and the thickness.", "The moments are sizes, for each element's outermost atoms, however deep those lie. Each is within a sphere whose radius is about 0.4 of its atom's shortest bond, so a change in that bond at the face changes the value by that alone.", "The cut leaves half of one plane on each side, and a face that ends in a whole plane can have very different values.", "The cut breaks 55.1 Fe–Fe (2.47 to 2.89 Å) and 22.1 Fe–Co (2.47 to 2.86 Å) bonds per nm², for the two new faces together.", "The slab is bare and stoichiometric. A learned potential (PET-OMat) chose its cut and starting positions, from which r²SCAN relaxed it. A reconstruction may have been missed, and no other thickness was tried.", "The remaining notes are on the crystal's structure and ground state.", "r²SCAN puts the magnetic metals Cr, Fe and Co too low in energy beside many of their compounds, so one that has been made can seem unstable, most of all where that element is among its competing phases.", "r²SCAN can give a metal moments that are too large, or that the real one lacks, and can choose the wrong order."], "structure": {"cell": {"a": 4.028, "b": 12.098, "c": 2.844}, "sites": [["Fe", "2a", 0, 0, 0], ["Fe", "4i", 0, 0.3358, 0], ["Fe", "4j", 0, 0.168, 0.5], ["Co", "2c", 0.5, 0, 0.5]], "relaxed_in": "r²SCAN", "starting_structure": "a calculated one from the Alexandria database", "slab": {"atoms": 36, "thickness_A": 11.5, "surface_cell": {"a": 2.84, "b": 12.75, "gamma": 90.0}}}, "values": {"surface_energy_J_per_m2": 2.67, "work_function_eV": 4.21, "tensile_surface_stress_averaged_over_directions_N_per_m": 2.4, "outer_atoms_move_out_from_slab_middle_A": {"Fe": -0.16}, "moment_within_spheres_of_topmost_atoms_μB": {"Fe": 3.12, "Co": 1.94}, "their_moment_within_spheres_in_the_crystal_μB": {"Fe": 2.89, "Co": 1.92}}, "ground_state": {"method": "r²SCAN", "program": "dft", "energy_above_hull_meV_per_atom": 5, "magnetic_order": "ferromagnetic"}, "notes_on_the_results": {"notes": ["Another cut of this face gives 2.67 J/m², as the mean of its two sides."]}, "run_times": {"this_property": ["The learned potential PET-OMat, first guess at the structure, which DFT may not use (6 atoms): 8 s on 4 vCPUs (Intel Xeon).", "The learned potential PET-OMat, screening and relaxations of candidate slabs, 3 runs (at most 96 atoms): from 34 s (1 face) to 2.3 min (13 faces) on 16 vCPUs, summing to 3.5 min.", "r²SCAN relaxation in a fixed cell (12 atoms, 117 k-points, spin-polarised, cell with vacuum, 4 steps): 77 s on 4 vCPUs (AMD EPYC).", "r²SCAN relaxation in a fixed cell, 4 runs (spin-polarised, cell with vacuum): from 45 s (18 atoms, 78 k-points, 4 steps) to 5.5 min (48 atoms, 39 k-points, 5 steps) on 16 vCPUs, summing to 10 min.", "r²SCAN relaxation in a fixed cell (24 atoms, 65 k-points, spin-polarised, cell with vacuum, 8 steps): 10 s on one H100 GPU.", "r²SCAN single point, 5 runs (spin-polarised): from 73 s (6 atoms, 3,059 k-points) to 13 min (24 atoms, 133 k-points, cell with vacuum) on 4 vCPUs, summing to 19 min.", "r²SCAN single point, 6 runs (spin-polarised): from 40 s (6 atoms, 2,907 k-points) to 7.3 min (48 atoms, 76 k-points, cell with vacuum) on 16 vCPUs, summing to 17 min.", "Together these used 9.6 vCPU-hours and 10 s of an H100.", "These runs were for 6 cuts of its faces together."]}}